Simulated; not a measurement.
{"formula": "U4PuO10", "space_group": "R-3m", "property": "orbital make-up of the electronic states", "method": {"name": "r²SCAN+U (U = 1 eV on uranium and 1 eV on Pu), with Löwdin's projections of the states", "program": "dft", "known_error": "We haven't tested it with a U on an f shell, and without a U another choice of orbitals often changes a share by 10 to 60% of itself, and typically moves a centre by 0.1 eV, or by 0.3 for an early metal's d and 0.7 for a metal's p."}, "notes": ["The DFT code projects the states on free atoms' orbitals, made orthogonal by Löwdin's method, and our own script averages over energy, so counts and shares are approximate.", "A shell's centre is the mean energy of the middle 80% of its filled states, over all its element's atoms, and its marks are the means around their 10% and 90% points. Its count includes its share of the bonds, so a formally empty shell has one too.", "What a shell has below the lowest energy that is counted, as in the 2s bands of N, O and F, is left out, so its count can be short.", "Energies are from the Fermi level, and states are counted down to −12 eV. A shell may have gaps between its marks, so its centre is a mean and needn't be a level. Weight in a distant band can pull a mark far out, and the centre too.", "The U lowers the filled states of the shell that it acts on and raises the empty ones, so these figures depend on its size.", "In reality the 5f states of U and Pu are much changed by spin–orbit coupling and by correlation, which are left out, so their figures are only a rough guide.", "Densities of states are of both spins, and are converged to about 5%, except beside narrow peaks and in dips. Those at the Fermi level are averaged over about 0.1 eV, so beside a steep edge they take in its tail.", "The rest of the states lies in shells that aren't named, such as most elements' outer s, or in no orbital, as between the atoms. Most metals' empty p shells aren't projected on, so their neighbours' counts and shares take in part of that weight.", "The d shells of U and Pu are wide enough to take in part of the neighbours' states, so their weight in the filled states and at the Fermi level can be too high.", "The remaining notes are on the crystal's structure and ground state.", "The ground state's moments on uranium and plutonium are the spins alone, without the orbital moments that spin–orbit coupling brings. The real moments on uranium and plutonium, and their order, may be quite different, or they may vanish.", "r²SCAN+U can choose the wrong magnetic order, or give one to a crystal that really has none."], "caution": "The crystal's structure or ground state is in some doubt; see the notes after the results.", "values": {"filled_shells": {"U 6d": {"electrons_per_atom": 1.4, "centre_eV": -5.41, "lower_mark_eV": -6.4, "upper_mark_eV": -3.8}, "U 5f": {"electrons_per_atom": 2.7, "centre_eV": -1.56, "lower_mark_eV": -4.6, "upper_mark_eV": -0.3}, "Pu 6d": {"electrons_per_atom": 1.2, "centre_eV": -5.11, "lower_mark_eV": -6.1, "upper_mark_eV": -3.6}, "Pu 5f": {"electrons_per_atom": 4.9, "centre_eV": -2.23, "lower_mark_eV": -4.2, "upper_mark_eV": -0.9}, "O 2p": {"electrons_per_atom": 4.7, "centre_eV": -4.42, "lower_mark_eV": -6.0, "upper_mark_eV": -3.1}}, "states_at_the_fermi_level_per_eV_per_atom": 0.18, "mean_states_per_eV_per_atom_in_ranges_from_the_fermi_level": {"−1.5 to 0 eV": 0.39, "−0.3 to 0 eV": 0.4, "0 to 0.3 eV": 0.14, "0 to 1.5 eV": 0.35}, "shares_at_the_fermi_level_percent": {"Pu 5f": 44, "U 5f": 43, "O 2p": 10, "U 6d": 1, "Pu 6d": 1, "the rest": 1}, "states_at_the_fermi_level_per_eV_per_atom_of_its_element": {"U 6d": 0.007, "U 5f": 0.29, "Pu 6d": 0.015, "Pu 5f": 1.17, "O 2p": 0.027}}, "structure": {"cell": {"a": 3.896, "c": 46.576}, "sites": [["U", "6c", 0, 0, 0.2002], ["U", "6c", 0, 0, 0.3996], ["Pu", "3a", 0, 0, 0], ["O", "6c", 0, 0, 0.0511], ["O", "6c", 0, 0, 0.1502], ["O", "6c", 0, 0, 0.2498], ["O", "6c", 0, 0, 0.3511], ["O", "6c", 0, 0, 0.4497]], "relaxed_in": "r²SCAN+U (U = 1 eV on uranium and 1 eV on Pu)", "starting_structure": "a calculated one from the Alexandria database"}, "ground_state": {"method": "r²SCAN+U", "program": "dft", "energy_above_hull_meV_per_atom": 13, "magnetic_order": "ferromagnetic", "kind_of_order_is_decided_in_this_method": false}, "notes_on_the_results": {"notes": ["Within 1.5 eV of the Fermi level the density of states, per eV and atom and averaged over about 0.1 eV, is highest (1.29) at the upper end of that range. Within 1.5 eV of the Fermi level it is lowest (0.056) at −1.15 eV.", "The remaining notes are on the crystal's structure and ground state.", "The magnetic order is undecided, since the lowest states are too close to rank with confidence.", "An order of the f orbitals strains the crystal by up to 0.4% and shifts atoms by up to 0.04 Å, which is averaged out in the structure that is given.", "The electrons with a U may settle in several states, and this is the lowest that a search found in this cell.", "The crystal comes out as a metal with its U, which suits insulators: a U favours moments, and an order of charges or orbitals that would open a gap can be missed."]}, "run_times": {"this_property": ["r²SCAN+U single point with density of states (15 atoms, 363 k-points, 2,000-point k-mesh for the density of states, spin-polarised): 20 min on 16 vCPUs (Intel Xeon)."]}}